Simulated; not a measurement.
{"formula": "Mg4FeO5", "space_group": "P-1", "property": "electric field gradients and quadrupole couplings", "method": {"name": "r²SCAN+U (U = 2.5 eV on Fe)", "program": "dft", "known_error": "In our tests on 74 crystals, none a known magnet or with a U, 83 quadrupole couplings lay typically 10% from the measured ones, but small ones can be far off, and in four salts with nearly degenerate d orbitals Fe's Mössbauer splittings were mostly 1.6 to 3 times too large."}, "notes": ["The gradients are for atoms at rest. Vzz is the tensor's principal value of largest size. A coupling is the size of eQVzz/h, for the isotope's tabulated quadrupole moment Q (Stone, IAEA, INDC(NDS)-0833, 2021). A site's number counts its element's sites in the structure's order.", "The gradients are those of the magnetic state, whose order, uneven filling of the orbitals or slight distortion can give a site a gradient or an asymmetry that the structure's symmetry forbids. Where it makes a site's atoms differ, the largest is given. An NQR line leaves out the hyperfine field of that order, which would split it.", "The remaining notes are on the crystal's structure and ground state.", "The crystal's structure is within 0.1 Å of space group Immm.", "In our tests on oxides, the gap in r²SCAN with a U missed measured ones by 0.5 eV on average, and was about as often too wide as too narrow.", "r²SCAN+U can choose the wrong magnetic order, or give one to a crystal that really has none.", "With a U, an order of the d orbitals can distort a crystal far more than it really does."], "caution": "Some of these results are doubtful; see the notes after them.", "structure": {"cell": {"a": 2.99, "b": 4.23, "c": 7.914, "alpha": 105.17, "beta": 100.26, "gamma": 90.26}, "sites": [["Mg", "2i", 0.2042, 0.2018, 0.4023], ["Mg", "2i", 0.3981, 0.3965, 0.7982], ["Fe", "1a", 0, 0, 0], ["O", "1c", 0, 0.5, 0], ["O", "2i", 0.2015, 0.7006, 0.3992], ["O", "2i", 0.3845, 0.8921, 0.7909]], "relaxed_in": "r²SCAN+U (U = 2.5 eV on Fe)", "starting_structure": "a calculated one from the Materials Project"}, "values": {"sites": {"Mg1": {"Vzz_1e21_V_per_m2": -0.185, "asymmetry": 0.69, "Vzz_axis": "at 21° to its shortest bond (to O)", "isotope": "25Mg", "quadrupole_coupling_size_MHz": 0.888, "highest_NQR_line_MHz": 0.247}, "Mg2": {"Vzz_1e21_V_per_m2": 0.23, "asymmetry": 0.99, "isotope": "25Mg", "quadrupole_coupling_size_MHz": 1.09, "highest_NQR_line_MHz": 0.288}, "Fe": {"Vzz_1e21_V_per_m2": 18.7, "asymmetry": 0.24}, "O1": {"Vzz_1e21_V_per_m2": 2.5, "asymmetry": 0.26, "isotope": "17O", "quadrupole_coupling_size_MHz": 1.55, "highest_NQR_line_MHz": 0.459}, "O2": {"Vzz_1e21_V_per_m2": 0.109, "asymmetry": 0.71, "isotope": "17O", "quadrupole_coupling_size_MHz": 0.067, "highest_NQR_line_MHz": 0.019}, "O3": {"Vzz_1e21_V_per_m2": -0.96, "asymmetry": 0.81, "isotope": "17O", "quadrupole_coupling_size_MHz": 0.596, "highest_NQR_line_MHz": 0.163}}}, "ground_state": {"method": "r²SCAN+U", "program": "dft", "energy_above_hull_meV_per_atom": 11, "magnetic_order": "antiferromagnetic"}, "notes_on_the_results": {"notes": ["Where the asymmetry is near 1, Vzz's sign and axis say little.", "The remaining notes are on the crystal's structure and ground state.", "The crystal's relaxation began in space group Immm with 10 atoms in the primitive cell, and didn't keep that symmetry.", "The lowest calculated mixture of competing phases rests on the fitted energy of Fe, with which that metal's compounds are usually off by 0.1 eV for each of its atoms, and seldom by over 0.3. Alloys and other metal-rich compounds of Fe are left out in r²SCAN+U, and one of them might lower the mixture.", "The electrons with a U may settle in several states, and this is the lowest that a search found in this cell."]}, "run_times": {"this_property": ["r²SCAN+U single point with electric field gradients (20 atoms, 260 k-points, spin-polarised): 29 s on 16 vCPUs (AMD EPYC)."]}}